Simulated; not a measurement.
{"formula": "YSc2Ag6", "space_group": "C2/m", "property": "orbital make-up of the electronic states", "method": {"name": "r²SCAN, with Löwdin's projections of the states", "program": "our DFT code", "known_error": "In our tests on 61 crystals, our DFT code and VASP agreed within 0.05 eV on a centre and 1 point on a share nine times in ten, but another choice of orbitals often changes a share by 10 to 60% of itself, and typically moves a centre by 0.1 eV, or by 0.3 for an early metal's d and 0.7 for a metal's p."}, "notes": ["Our DFT code projects the states on free atoms' orbitals, made orthogonal by Löwdin's method, and our own script averages over energy, so counts and shares are approximate.", "A shell's centre is the mean energy of the middle 80% of its filled states, over all its element's atoms, and its marks are the means around their 10% and 90% points. Its count includes its share of the bonds, so a formally empty shell has one too.", "Energies are from the Fermi level, and states are counted down to −12 eV, or −17 for Y 4d and Sc 3d. A shell may have gaps between its marks, so its centre is a mean and needn't be a level. Weight in a distant band can pull a mark far out, and the centre too.", "Densities of states are of both spins, and are converged to about 5%, except beside narrow peaks and in dips. Those at the Fermi level are averaged over about 0.1 eV, so beside a steep edge they take in its tail.", "The rest of the states lies in shells that aren't named, such as most elements' outer s, or in no orbital, as between the atoms. Most metals' empty p shells aren't projected on, so their neighbours' counts and shares take in part of that weight.", "The d shells of Y and Sc are wide enough to take in part of the neighbours' states, so their weight in the filled states and at the Fermi level can be too high."], "structure": {"cell": {"a": 5.111, "b": 15.367, "c": 5.169, "beta": 119.39}, "sites": [["Y", "2a", 0, 0, 0], ["Sc", "4h", 0, 0.166, 0.5], ["Ag", "4i", 0.3333, 0, 0.6729], ["Ag", "8j", 0.1595, 0.3302, 0.8312]], "relaxed_in": "r²SCAN", "starting_structure": "a calculated one from the Alexandria database"}, "values": {"filled_shells": {"Y 4d": {"electrons_per_atom": 2.3, "centre_eV": -2.47, "lower_mark_eV": -6.0, "upper_mark_eV": -0.4}, "Sc 3d": {"electrons_per_atom": 1.9, "centre_eV": -1.83, "lower_mark_eV": -5.6, "upper_mark_eV": -0.2}, "Ag 4d": {"electrons_per_atom": 9.8, "centre_eV": -5.3, "lower_mark_eV": -6.1, "upper_mark_eV": -4.4}}, "states_at_the_fermi_level_per_eV_per_atom": 0.45, "mean_states_per_eV_per_atom_in_ranges_from_the_fermi_level": {"−1.5 to 0 eV": 0.44, "−0.3 to 0 eV": 0.51, "0 to 0.3 eV": 0.35, "0 to 1.5 eV": 0.7}, "shares_at_the_fermi_level_percent": {"Sc 3d": 46, "Y 4d": 14, "Ag 4d": 5, "the rest": 34}, "states_at_the_fermi_level_per_eV_per_atom_of_its_element": {"Y 4d": 0.58, "Sc 3d": 0.94, "Ag 4d": 0.037}}, "ground_state": {"method": "r²SCAN", "program": "our DFT code", "energy_above_hull_meV_per_atom": 83, "magnetic_order": "none"}, "notes_on_the_results": {"notes": ["Within 1.5 eV of the Fermi level the density of states, per eV and atom and averaged over about 0.1 eV, is highest (1.41) at the upper end of that range. Within 1.5 eV of the Fermi level it is lowest (0.32) at +0.20 eV."]}, "run_times": {"this_property": ["Our DFT code, r²SCAN single point with density of states (9 atoms, 8×8×8 k-mesh, 15×15×15 k-mesh for the density of states): 64 s on 16 vCPUs (AMD EPYC)."]}}